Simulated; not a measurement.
{"formula": "Ti3TaN4", "space_group": "Pm-3m", "property": "core-level shift in X-ray photoemission", "of": {"line": "Ti 2p", "reference": "titanium, in space group 194"}, "method": {"name": "r²SCAN without spin–orbit coupling, with a core electron lifted to the Fermi level on one atom in a supercell of 64 atoms, and the valence electrons relaxed (ΔSCF). Our own script subtracts the reference crystal's result", "program": "VASP 6.6.1", "known_error": "In our tests on 43 lines of metals it missed the measured shifts by 0.3 eV on average, and Pd's and Pt's in intermetallics were about 0.6 too high."}, "notes": ["A positive shift is a higher binding energy than the reference's. The initial-state part is from the level's depth in the ground state, and the screening part is positive where the hole is screened less well than in the reference. Satellites, vibrations and surfaces are left out.", "The level's depth is from the crystal's own cell, and the screening part from two runs of the supercell with the same settings, with the hole and without. There the hole's atom is a species of its own, and the others may have softer PAW files.", "The reference was calculated at its measured structure."], "values": {"binding_energy_from_the_fermi_level_eV": 454.71, "binding_energy_shift_eV": 0.91, "initial_state_part_eV": 1.11, "screening_part_eV": -0.2, "counted_from": "the Fermi level", "reference_counted_from": "the Fermi level"}, "structure": {"cell": {"a": 4.28}, "sites": [["Ti", "3c", 0, 0.5, 0.5], ["Ta", "1a", 0, 0, 0], ["N", "1b", 0.5, 0.5, 0.5], ["N", "3d", 0.5, 0, 0]], "relaxed_in": "r²SCAN", "starting_structure": "an ordered model of a disordered alloy, made by putting other elements into a structure from the Materials Project or the Crystallography Open Database and relaxing it with the learned potential PET-OMat"}, "ground_state": {"method": "r²SCAN", "program": "our DFT code", "energy_above_hull_meV_per_atom": 64, "magnetic_order": "none"}, "run_times": {"this_property": ["VASP, r²SCAN ground state with its core levels, 2 runs: 37 s (2 atoms, 6,776 k-points) and 44 s (8 atoms, 1,024 k-points) on 16 vCPUs (AMD EPYC).", "VASP, r²SCAN ΔSCF core-level binding energy from a ground state and a core-hole run, 2 runs: 8.3 min (36 atoms, 4×4×4 k-mesh) and 12 min (64 atoms, 54 k-points) on 16 vCPUs (AMD EPYC).", "Together these used 5.8 vCPU-hours.", "Its runs, timed or not, include those on its reference."]}}